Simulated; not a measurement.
{"formula": "MgZn3S4", "space_group": "P-43m", "property": "self-trapping of a carrier as a small polaron", "of": {"carrier": "hole"}, "method": {"name": "r²SCAN supercell at one k-point, searched from several distortions in PBEsol, with the carrier's self-interaction avoided by taking its energy from an orbital of the distorted, neutral cell and its forces from a run with a twentieth of it, and corrected for the cell's size", "program": "VASP 6.6.1, with our DFT code for the permittivities, and pydefect 0.10.1 for the correction", "known_error": "In 34 cases in oxides and halides, of which only three were free holes, it agreed with measurement on whether a carrier traps itself."}, "notes": ["A starting distortion around a single atom was calculated for S and Zn, and for no other element. The valence-band top is mixed with Zn's 3d levels, which r²SCAN puts too high. That favours a free hole, so a hole that would trap itself may have been missed.", "The remaining notes are on the crystal's structure and ground state.", "The gap in r²SCAN is typically 20 to 30% too narrow, by our tests."], "structure": {"cell": {"a": 5.458}, "sites": [["Mg", "1a", 0, 0, 0], ["Zn", "3c", 0, 0.5, 0.5], ["S", "4e", 0.2562, 0.2562, 0.2562]], "relaxed_in": "r²SCAN", "starting_structure": "a calculated one from the Materials Project"}, "values": {"trapping_energy_eV": 0.0}, "ground_state": {"method": "r²SCAN", "program": "our DFT code", "energy_above_hull_meV_per_atom": 19, "magnetic_order": "none"}, "notes_on_the_results": {"notes": ["The supercell has 48 atoms, and its images lie 9.5 Å apart. In that cell, at one mean-value k-point, away from Γ, VASP relaxed four starting distortions with PBEsol, and then with r²SCAN the two lowest that stayed localised and the likeliest that didn't. In r²SCAN, at that k-point, the undistorted cell's highest filled orbital is 77% on S and 21% on Zn, counting only what lies within spheres about the atoms.", "No self-trapped hole was found. Held on a single S (one with 1 Mg and 3 Zn neighbours), it costs 0.41 eV more than a free hole at the valence-band top, and is on the verge of spreading out. So the trapping energy is given as 0. A large polaron, wider than the cell, isn't ruled out."]}, "run_times": {"this_property": ["Our DFT code, r²SCAN single point (8 atoms, 54 k-points): 6 s on 4 vCPUs (AMD EPYC).", "Our DFT code, r²SCAN DFPT Γ-point phonons, permittivity and Born charges with their ground state (8 atoms, 5×5×5 k-mesh, further k-points of its own for the field's response): 27 s on 16 vCPUs (Intel Xeon).", "pydefect, finite-size charge corrections, 5 runs: 2 to 3 s each on 4 vCPUs (Intel Xeon), summing to 14 s."]}}